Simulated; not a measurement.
{"formula": "K2ZrBr2Cl4", "space_group": "C2/m", "property": "Bader charges", "method": {"name": "r²SCAN+rVV10, with Bader's analysis of the density", "program": "our DFT code", "known_error": "In our tests on over 100 crystals, our DFT code's and VASP's mean charges of an element differed by 0.01 e in the median, and by about 0.3 e at most, in perchlorates, where our DFT code's match a calculation with all the electrons."}, "notes": ["A Bader charge is not an oxidation state: in a salt it's usually smaller, and in an alloy it also counts how the atoms share the space.", "Our own script averages the atoms' charges, and gives any maximum of the density on a bond between two like atoms of a non-metal or metalloid to those atoms.", "The remaining notes are on the crystal's structure and ground state.", "The gap of a halide in r²SCAN+rVV10 is typically 25 to 35% too narrow, by our tests."], "structure": {"cell": {"a": 12.543, "b": 7.05, "c": 7.221, "beta": 125.03}, "sites": [["K", "4i", 0.2465, 0, 0.7728], ["Zr", "2a", 0, 0, 0], ["Br", "4i", 0.2514, 0, 0.3231], ["Cl", "8j", 0.036, 0.2457, 0.798]], "relaxed_in": "r²SCAN+rVV10", "starting_structure": "a calculated one, made by putting other elements into a structure from the Materials Project or the Crystallography Open Database and relaxing it with the learned potential PET-OMat"}, "values": {"mean_charges_e": {"K": 0.88, "Zr": 2.4, "Br": -0.66, "Cl": -0.71}, "mean_basin_volumes_Å3": {"K": 22.2, "Zr": 11.8, "Br": 37.6, "Cl": 32.4}}, "ground_state": {"method": "r²SCAN+rVV10", "program": "our DFT code", "energy_above_hull_meV_per_atom": 7, "magnetic_order": "none"}, "run_times": {"this_property": ["Our DFT code, r²SCAN+rVV10 single point with Bader charges (9 atoms, 144 k-points): 19 s on 4 vCPUs (AMD EPYC)."]}}